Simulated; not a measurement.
{"formula": "Ba4MnSn3O12", "space_group": "Im-3m", "property": "Bader charges", "method": {"name": "r²SCAN+U (U = 1.7 eV on Mn), with Bader's analysis of the density", "program": "our DFT code", "known_error": "In our tests on over 100 crystals, our DFT code's and VASP's mean charges of an element differed by 0.01 e in the median, and by about 0.3 e at most, in perchlorates, where our DFT code's match a calculation with all the electrons."}, "notes": ["Sites are numbered by element in the order of the structure's list, and are given only where an element's atoms differ by 0.05 e or more.", "A Bader charge is not an oxidation state: in a salt it's usually smaller, and in an alloy it also counts how the atoms share the space.", "Our own script averages the atoms' charges, and gives any maximum of the density on a bond between two like atoms of a non-metal or metalloid to those atoms.", "The values leave out spin–orbit coupling.", "The remaining notes are on the crystal's structure and ground state.", "In our tests on oxides, the gap in r²SCAN with a U missed measured ones by 0.5 eV on average, and was about as often too wide as too narrow.", "r²SCAN+U can choose the wrong magnetic order, or give one to a crystal that really has none."], "caution": "The crystal's structure or ground state is in some doubt; see the notes after the results.", "structure": {"cell": {"a": 8.154}, "sites": [["Ba", "8c", 0.25, 0.25, 0.25], ["Mn", "2a", 0, 0, 0], ["Sn", "6b", 0, 0.5, 0.5], ["O", "12d", 0.25, 0, 0.5], ["O", "12e", 0.2413, 0, 0]], "relaxed_in": "r²SCAN+U (U = 1.7 eV on Mn)", "starting_structure": "a calculated one from the Alexandria database"}, "values": {"mean_charges_e": {"Ba": 1.58, "Mn": 2.02, "Sn": 2.58, "O": -1.34}, "charges_of_unlike_sites_e": {"O1": -1.38, "O2": -1.3}, "mean_basin_volumes_Å3": {"Ba": 21.0, "Mn": 7.1, "Sn": 9.5, "O": 12.6}}, "ground_state": {"method": "r²SCAN+U", "program": "our DFT code", "energy_above_hull_meV_per_atom": 41, "magnetic_order": "ferromagnetic", "kind_of_order_is_decided_in_this_method": false}, "notes_on_the_results": {"notes": ["The remaining notes are on the crystal's structure and ground state.", "The magnetic order is undecided, since the lowest states are too close to rank with confidence. The spins lie 7.1 Å or more apart and hardly couple, so they would be paramagnetic at all but the lowest temperatures.", "The gap depends on the order: in r²SCAN+U and on the same k-points, another state, with opposed spins and no net moment, has a gap that is 0.14 eV wider."]}, "run_times": {"this_property": ["Our DFT code, r²SCAN+U single point with Bader charges (20 atoms, 6×6×6 k-mesh, spin-polarised): 2.1 min on 4 vCPUs (Intel Xeon)."]}}